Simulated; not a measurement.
{"formula": "RbTl2HoBr6", "space_group": "R3", "property": "band gap", "method": {"name": "HSE06, without phonons or spin–orbit coupling, but for the values that name the coupling", "program": "Our DFT code (and our DFT code for the ground state's spin–orbit coupling)", "known_error": "In our tests on ten halides of Tl or Pb, HSE06 without spin–orbit coupling missed the measured gap by 0.3 eV on average, either way."}, "notes": ["HSE06's band edges were sought on its k-mesh, at points where the ground state's bands lie at or near their edges, and where its own levels pointed to a narrower gap. So a place that symmetry doesn't fix is usually taken from those bands, and is only rough.", "Real 4f levels can lie within the gap, and absorb light below it.", "In our tests on five halides of Tl or Pb, HSE06's gap with the coupling was 0.4 to 1.0 eV narrower than the measured one.", "Coordinates of k are in the reciprocal axes of the conventional cell.", "The remaining notes are on the crystal's structure and ground state.", "Ho is calculated as trivalent, with its 4f electrons held in the core, so their moment and levels are left out. Its PAW file is pslibrary's, regenerated with an added f projector that was set by agreement with VASP."], "caution": "The crystal's structure or ground state is in some doubt; see the notes after the results.", "structure": {"cell": {"a": 8.217, "c": 19.246}, "sites": [["Rb", "3a", 0, 0, 0], ["Tl", "3a", 0, 0, 0.2154], ["Tl", "3a", 0, 0, 0.7353], ["Ho", "3a", 0, 0, 0.5155], ["Br", "9b", 0.0002, 0.7344, 0.606], ["Br", "9b", 0.0754, 0.3614, 0.1055]], "relaxed_in": "r²SCAN+rVV10", "starting_structure": "a calculated one from the Alexandria database"}, "values": {"band_gap_eV": 4.81, "gap_type": "indirect", "valence_top_at": "Γ", "conduction_bottom_at": "near k = (0.15, 0.36, 0.9)", "least_direct_gap_eV": 4.98, "least_direct_gap_at": "near k = (0.15, 0.2, 1.25)", "band_gap_with_spin_orbit_eV": 4.36, "least_direct_gap_with_spin_orbit_eV": 4.48}, "ground_state": {"method": "r²SCAN+rVV10", "program": "Our DFT code, and our DFT code for spin–orbit coupling", "energy_above_hull_meV_per_atom": 40, "band_gap_eV": 4.28, "band_gap_with_spin_orbit_eV": 3.83, "magnetic_order_without_4f_moments": "none"}, "notes_on_the_results": {"notes": ["The gap with spin–orbit coupling is HSE06's, less the 0.45 eV that the coupling takes from the gap in r²SCAN+rVV10 on this structure. That is only an estimate. The least direct gap with it is estimated in the same way. HSE06 itself wasn't run with the coupling, which the build that ran it can't add with 4f electrons in the core.", "The remaining notes are on the crystal's structure and ground state.", "The crystal's relaxation moved far from the starting structure.", "The earlier builds can't add it with PAW files that hold 4f electrons in the core. The two runs' gaps are 3.83 eV with the coupling and 4.28 eV without it, and the gap that is given adds that change to the ground state's own."]}, "run_times": {"this_property": ["Our DFT code, HSE06 single point with band energies (10 atoms, 16 k-points, bands at 4 k-points): 64 s on 16 vCPUs (Intel Xeon)."]}}